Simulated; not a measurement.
{"formula": "CsLi2ScI6", "space_group": "R-3", "property": "band gap", "method": {"name": "HSE06, without phonons or spin–orbit coupling, but for the values that name the coupling", "program": "dft", "known_error": "In our tests on 150 semiconductors to which it gave 1 to 4 eV, HSE06 missed the measured gap by 0.3 eV on average, and was up to about 1 eV too narrow in ionic ones."}, "notes": ["The change that spin–orbit coupling makes to the gap is from HSE06 made self-consistent with it.", "In our tests on 16 gaps under 4 eV, HSE06 with the coupling was 0.2 eV narrower than measured on average, and it can be 1 eV narrower in an ionic crystal.", "Coordinates of k are in the reciprocal axes of the conventional cell."], "values": {"band_gap_eV": 3.49, "gap_type": "indirect", "valence_top_at": "Γ", "conduction_bottom_at": "zone-boundary point k = (0, 0.5, 1)", "least_direct_gap_eV": 3.56, "least_direct_gap_at": "Γ", "band_gap_with_spin_orbit_eV": 3.12, "least_direct_gap_with_spin_orbit_eV": 3.19}, "structure": {"cell": {"a": 7.321, "c": 27.101}, "sites": [["Cs", "3a", 0, 0, 0], ["Li", "6c", 0, 0, 0.1669], ["Sc", "3b", 0, 0, 0.5], ["I", "18f", 0.0067, 0.3264, 0.4387]], "relaxed_in": "r²SCAN+rVV10", "starting_structure": "a calculated one from the Alexandria database"}, "ground_state": {"method": "r²SCAN+rVV10", "program": "dft", "energy_above_hull_meV_per_atom": 41, "band_gap_eV": 2.68, "band_gap_with_spin_orbit_eV": 2.35, "magnetic_order": "none"}, "run_times": {"this_property": ["HSE06 single point with band energies (10 atoms, 25 k-points, bands at 5 k-points): 39 s on 16 vCPUs (Intel Xeon).", "HSE06 single point (10 atoms, 16 k-points): 13 s on 16 vCPUs (Intel Xeon).", "HSE06+SOC single point (10 atoms, 16 k-points): 97 s on 16 vCPUs (Intel Xeon).", "Together these used 40 vCPU-minutes."]}}